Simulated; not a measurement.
{"formula": "Sc3Mn3Al7Si5", "space_group": "P6_3/mmc", "property": "surface energy and work function", "of": {"face": "(1 0 -1 0)", "terminations": ["Al2Si2, with Sc at 0.50 Å beneath it as cut", "2 Sc, with 4 Al at 0.26 Å beneath it as cut"]}, "method": {"name": "r²SCAN on a slab", "program": "dft"}, "notes": ["The slab's two sides differ, so its energy and stress are their means, and any pair of numbers is in the order of the terminations.", "The slab is bare and stoichiometric. A learned potential (PET-OMat) chose its cut and starting positions, from which r²SCAN relaxed it, with its middle held."], "caution": "Some of these results are doubtful; see the notes after them.", "values": {"mean_surface_energy_J_per_m2": null, "work_function_eV": null}, "structure": {"cell": {"a": 8.278, "c": 8.902}, "sites": [["Sc", "6h", 0.2005, 0.401, 0.25], ["Mn", "6g", 0.5, 0, 0], ["Al", "2b", 0, 0, 0.25], ["Al", "12k", 0.1643, 0.3286, 0.58], ["Si", "4f", "1/3", "2/3", 0.0374], ["Si", "6h", 0.5598, 0.1196, 0.25]], "relaxed_in": "r²SCAN", "starting_structure": "a measured one from the Crystallography Open Database", "slab": {"atoms": 72, "thickness_A": 14.3, "surface_cell": {"a": 8.28, "b": 8.9, "gamma": 90.0}}}, "ground_state": {"method": "r²SCAN", "program": "dft", "energy_above_hull_meV_per_atom": 9, "magnetic_order": "antiferromagnetic"}, "notes_on_the_results": {"notes": ["The slab, or the cell that it's set against, may not have kept the crystal's state of spins and orbitals. So its figures are unreliable, and none is given as a value.", "The cut breaks 12.2 Sc–Al (2.87 to 3.05 Å), 10.9 Al–Si (2.61 to 2.64 Å), 8.1 Al–Al (2.75 to 2.80 Å), 8.1 Sc–Si (2.68 to 2.83 Å), 5.4 Mn–Al (2.51 Å), 5.4 Sc–Mn (3.12 Å), 2.7 Mn–Si (2.41 Å), 2.7 Sc–Sc (3.30 Å) and 2.7 Si–Si (2.65 Å) bonds per nm², for the two new faces together.", "The remaining notes are on the crystal's structure and ground state.", "DFT often gives a metal weak moments that the real one lacks, so this one's may not be real."], "on_the_method": {"known_error": "None applies, since it gives no value."}}, "run_times": {"this_property": ["The learned potential PET-OMat, first guess at the structure, which DFT may not use (36 atoms): 7 s on 4 vCPUs (AMD EPYC).", "The learned potential PET-OMat, screening and relaxations of candidate slabs, 4 runs: from 35 s (at most 96 atoms, 1 face) to 6.9 min (at most 200 atoms, 10 faces) on 16 vCPUs (AMD EPYC), summing to 10 min.", "r²SCAN relaxation in a fixed cell, 3 runs (72 atoms, 25 k-points, spin-polarised, cell with vacuum): from 10 s (7 steps) to 32 s (8 steps) on one H100 GPU, summing to 62 s.", "r²SCAN relaxation in a fixed cell, 2 runs (72 atoms, 15 k-points, spin-polarised, cell with vacuum): 6.1 min (6 steps) and 7.2 min (7 steps) on 16 vCPUs (AMD EPYC).", "r²SCAN single point, 7 runs (spin-polarised): from 43 s (36 atoms, 392 k-points) to 7.0 min (72 atoms, 49 k-points, cell with vacuum) on 16 vCPUs, summing to 30 min.", "r²SCAN single point (72 atoms, 49 k-points, spin-polarised, cell with vacuum): 13 s on one H100 GPU.", "Together these used 14 vCPU-hours and 75 s of an H100.", "These runs were for 5 cuts of its faces together."]}}